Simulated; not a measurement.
{"material": "amorphous B₀.₇Ga₀.₃O₁.₅ on monolayer MoS₂", "family": "amorphous insulators on monolayer channels", "design": {"channel": "MoS2", "host": "B", "guest": "Ga", "share": 0.3, "nitrogen": 0}, "what": "one cell of amorphous B₀.₇Ga₀.₃O₁.₅", "formula": "Ga15B35O75", "method": "Quenched from the melt with the learned potential PET-MAD, which also gave the vibrations, and relaxed with its cell in r²SCAN (our DFT code). The gap with vibrations is from one snapshot, so its difference from the gap at rest is noisy. A gap is at Γ. It passes over one filled level for every 20 anions, and up to as many empty ones that are spread over fewer than ten atoms. The optical permittivity is from r²SCAN in VASP.", "check_against_measurements": {"summary": "This method failed its check, against 20 barriers for holes by photoemission on MoS₂ and WS₂ of one or more layers. A change of insulator was 1.31 eV off (root mean square), where 0.5 was allowed and predicting no change gives 1.28. The values were 1.0 eV off, and the worst, one each of TiO₂ and ZnO, 2.5 eV. Three changes of channel on silica were 0.95 eV off, against 0.57. Six conduction edges by internal photoemission were from 0.4 eV too low to 1.4 eV too high. These figures are from before hydrogen was tethered to the anions in the melt. The channel's gap, which the barrier for electrons subtracts, is unchecked, as are the density, the permittivity and the bonds.", "properties": {}}, "caveats": ["By our own rule, a cell is partly crystallised if its cations' strongest Bragg peak is over half a perfect crystal's. Glassy ones have 0.15 to 0.4 of it, and some lie between.", "The hybrid's gaps of these glasses can miss those of real films by about 2 eV either way. Silica's is 9.9 eV against a measured 8.9 (Afanas'ev and Stesmans, 2000)."], "quench_ps": 14.7, "partly_crystallised": false, "density_g_cm3": 2.514, "optical_permittivity_zz": 2.253, "gap_ev": {"r2scan": 4.609, "hse06": 5.803, "dielectric_dependent_pbe0": 8.59, "dielectric_dependent_pbe0_with_vibrations": 8.184}, "cations": {"B": {"anions_around": 3.0, "median_bond_angstrom": 1.365}, "Ga": {"anions_around": 4.2, "median_bond_angstrom": 1.856}}, "largest_force_left_ev_angstrom": 0.036, "structure_from_learned_potential": {"lattice_angstrom": [[11.939, 0.0, 0.0], [0.0, 11.939, 0.0], [0.0, 0.0, 11.939]], "sites_fractional": [["O", 0.8735, 0.5614, 0.5409], ["O", 0.0179, 0.303, 0.0305], ["Ga", 0.4898, 0.2629, 0.2868], ["O", 0.0555, 0.6695, 0.1372], ["B", 0.2039, 0.8974, 0.3501], ["O", 0.263, 0.6522, 0.1568], ["O", 0.8847, 0.6246, 0.2271], ["B", 0.8454, 0.9138, 0.0619], ["B", 0.8957, 0.0507, 0.7255], ["O", 0.6236, 0.7527, 0.9178], ["O", 0.9068, 0.9407, 0.1536], ["O", 0.2587, 0.5406, 0.5371], ["Ga", 0.0224, 0.0181, 0.4393], ["B", 0.4906, 0.6213, 0.7216], ["O", 0.8862, 0.6613, 0.0312], ["B", 0.0822, 0.1581, 0.7852], ["O", 0.7474, 0.9033, 0.2707], ["Ga", 0.1658, 0.6426, 0.0168], ["O", 0.4629, 0.6949, 0.6361], ["B", 0.851, 0.8865, 0.8592], ["O", 0.3859, 0.3911, 0.5278], ["O", 0.6203, 0.2039, 0.2352], ["O", 0.9184, 0.9583, 0.35], ["B", 0.963, 0.799, 0.5547], ["O", 0.4191, 0.8483, 0.5316], ["O", 0.6926, 0.6444, 0.5156], ["B", 0.8103, 0.6555, 0.5315], ["O", 0.2204, 0.3688, 0.6322], ["O", 0.4228, 0.7233, 0.2559], ["O", 0.3713, 0.1778, 0.3158], ["O", 0.949, 0.1448, 0.505], ["B", 0.2517, 0.8145, 0.8909], ["B", 0.8598, 0.9367, 0.26], ["O", 0.2866, 0.5622, 0.9415], ["O", 0.7246, 0.454, 0.4674], ["O", 0.9877, 0.9115, 0.5576], ["B", 0.6502, 0.5377, 0.4886], ["B", 0.1181, 0.2854, 0.0819], ["O", 0.6519, 0.428, 0.8306], ["O", 0.6677, 0.8676, 0.5966], ["B", 0.6613, 0.5372, 0.8082], ["O", 0.5878, 0.2448, 0.8072], ["Ga", 0.8974, 0.5452, 0.9288], ["Ga", 0.6329, 0.2507, 0.5397], ["O", 0.1726, 0.9545, 0.4518], ["O", 0.1774, 0.7883, 0.3527], ["B", 0.4974, 0.3978, 0.0988], ["O", 0.1508, 0.5847, 0.7574], ["Ga", 0.249, 0.1078, 0.2834], ["O", 0.6015, 0.5949, 0.7284], ["B", 0.2862, 0.4357, 0.5681], ["O", 0.8585, 0.7581, 0.5349], ["B", 0.7225, 0.7173, 0.8788], ["B", 0.3767, 0.7689, 0.5974], ["O", 0.8571, 0.4185, 0.9994], ["O", 0.6355, 0.3587, 0.6475], ["O", 0.7369, 0.8746, 0.0751], ["O", 0.6238, 0.4068, 0.098], ["O", 0.1063, 0.5614, 0.3505], ["O", 0.7674, 0.4593, 0.2144], ["O", 0.948, 0.2301, 0.2807], ["B", 0.1932, 0.9942, 0.7994], ["B", 0.4855, 0.4139, 0.4824], ["O", 0.1525, 0.0913, 0.8471], ["O", 0.4496, 0.4013, 0.9992], ["O", 0.4284, 0.689, 0.0591], ["B", 0.5953, 0.1451, 0.7535], ["Ga", 0.157, 0.8726, 0.5858], ["O", 0.8166, 0.081, 0.6394], ["O", 0.0696, 0.5484, 0.9375], ["O", 0.8878, 0.9279, 0.9579], ["Ga", 0.576, 0.7088, 0.052], ["Ga", 0.3031, 0.4021, 0.9543], ["O", 0.0872, 0.3731, 0.4073], ["B", 0.6821, 0.4989, 0.1432], ["B", 0.9037, 0.3216, 0.0351], ["B", 0.8383, 0.1389, 0.5389], ["O", 0.2613, 0.9237, 0.8575], ["O", 0.974, 0.1216, 0.7572], ["O", 0.5862, 0.8147, 0.1799], ["O", 0.1654, 0.9781, 0.6907], ["Ga", 0.5654, 0.7944, 0.5193], ["O", 0.2482, 0.9568, 0.2647], ["O", 0.2647, 0.758, 0.6192], ["B", 0.8633, 0.5159, 0.2539], ["B", 0.6217, 0.3435, 0.7584], ["O", 0.8862, 0.3621, 0.5342], ["B", 0.0486, 0.4667, 0.3581], ["Ga", 0.1505, 0.6724, 0.2636], ["O", 0.1107, 0.2603, 0.748], ["O", 0.6565, 0.6045, 0.1278], ["O", 0.4174, 0.5738, 0.7942], ["Ga", 0.7137, 0.2813, 0.1534], ["O", 0.5405, 0.3202, 0.4335], ["O", 0.9337, 0.4556, 0.3193], ["O", 0.1688, 0.7822, 0.9592], ["O", 0.1237, 0.2039, 0.1717], ["O", 0.2132, 0.3384, 0.0591], ["O", 0.807, 0.7828, 0.8427], ["O", 0.0597, 0.737, 0.5779], ["O", 0.4533, 0.3855, 0.2015], ["B", 0.2086, 0.3239, 0.7371], ["B", 0.8316, 0.4565, 0.5153], ["B", 0.0596, 0.5622, 0.8202], ["O", 0.5789, 0.7736, 0.3716], ["B", 0.6923, 0.8671, 0.1801], ["O", 0.5376, 0.518, 0.4844], ["O", 0.8337, 0.2407, 0.0783], ["O", 0.6317, 0.0492, 0.8018], ["O", 0.2832, 0.3411, 0.8187], ["O", 0.3311, 0.7396, 0.8504], ["O", 0.7391, 0.5992, 0.8688], ["O", 0.8625, 0.9487, 0.7639], ["B", 0.0494, 0.1889, 0.2606], ["B", 0.373, 0.689, 0.1567], ["O", 0.1043, 0.1257, 0.3437], ["O", 0.5847, 0.1329, 0.6347], ["B", 0.3408, 0.6266, 0.8631], ["Ga", 0.1661, 0.6275, 0.6152], ["B", 0.9405, 0.6535, 0.1282], ["B", 0.5254, 0.7699, 0.2763], ["Ga", 0.9616, 0.2867, 0.4259], ["Ga", 0.6732, 0.9939, 0.6656], ["O", 0.7544, 0.1819, 0.4789], ["O", 0.9521, 0.5539, 0.7853]]}, "structure_after_r2scan": {"lattice_angstrom": [[11.519, -0.108, -0.407], [-0.108, 11.878, 0.454], [-0.407, 0.454, 12.702]], "sites_fractional": [["O", 0.8518, 0.5596, 0.551], ["O", 0.0154, 0.2972, 0.0416], ["Ga", 0.4946, 0.2648, 0.3042], ["O", 0.0608, 0.6861, 0.1188], ["B", 0.1834, 0.8969, 0.3397], ["O", 0.2712, 0.6761, 0.1495], ["O", 0.9074, 0.6353, 0.2216], ["B", 0.8604, 0.919, 0.0402], ["B", 0.9029, 0.0335, 0.7137], ["O", 0.6282, 0.7421, 0.9231], ["O", 0.9284, 0.9634, 0.1186], ["O", 0.2221, 0.5359, 0.5575], ["Ga", 0.0175, 0.0315, 0.4265], ["B", 0.4855, 0.6024, 0.7378], ["O", 0.8745, 0.647, 0.0327], ["B", 0.0782, 0.1568, 0.7769], ["O", 0.7761, 0.9364, 0.2383], ["Ga", 0.1748, 0.6609, 0.0125], ["O", 0.4384, 0.6601, 0.6505], ["B", 0.8614, 0.8722, 0.8502], ["O", 0.3461, 0.3847, 0.5274], ["O", 0.6402, 0.2223, 0.2808], ["O", 0.96, 0.014, 0.2931], ["B", 0.9394, 0.8024, 0.532], ["O", 0.408, 0.7883, 0.5035], ["O", 0.6628, 0.6384, 0.5052], ["B", 0.7856, 0.6517, 0.527], ["O", 0.2111, 0.3563, 0.6563], ["O", 0.4385, 0.7457, 0.246], ["O", 0.3872, 0.1561, 0.3112], ["O", 0.9424, 0.1467, 0.4981], ["B", 0.2614, 0.8138, 0.8644], ["B", 0.8899, 0.9733, 0.2189], ["O", 0.2936, 0.5691, 0.9561], ["O", 0.7015, 0.448, 0.4747], ["O", 0.9564, 0.9134, 0.5115], ["B", 0.6211, 0.5276, 0.4883], ["B", 0.1191, 0.2853, 0.0968], ["O", 0.6744, 0.4056, 0.8285], ["O", 0.639, 0.8535, 0.5966], ["B", 0.6667, 0.5184, 0.8125], ["O", 0.626, 0.2168, 0.806], ["Ga", 0.8945, 0.533, 0.9417], ["Ga", 0.6227, 0.2503, 0.5517], ["O", 0.1641, 0.9442, 0.4381], ["O", 0.1555, 0.7865, 0.337], ["B", 0.5008, 0.3979, 0.1172], ["O", 0.1357, 0.5983, 0.7696], ["Ga", 0.2435, 0.1146, 0.2875], ["O", 0.5991, 0.5731, 0.7332], ["B", 0.256, 0.4278, 0.5805], ["O", 0.8299, 0.7564, 0.5167], ["B", 0.723, 0.704, 0.8841], ["B", 0.3678, 0.7327, 0.5896], ["O", 0.8493, 0.4114, 0.0218], ["O", 0.6366, 0.3496, 0.6543], ["O", 0.7524, 0.874, 0.0642], ["O", 0.6307, 0.4108, 0.1229], ["O", 0.1452, 0.5422, 0.3137], ["O", 0.7853, 0.4672, 0.2277], ["O", 0.9569, 0.2677, 0.299], ["B", 0.1882, 0.9865, 0.7535], ["B", 0.449, 0.4027, 0.4879], ["O", 0.1656, 0.0819, 0.8022], ["O", 0.4532, 0.3988, 0.0198], ["O", 0.436, 0.7204, 0.0595], ["B", 0.6207, 0.1221, 0.7528], ["Ga", 0.1519, 0.8654, 0.5673], ["O", 0.8203, 0.0552, 0.6252], ["O", 0.0685, 0.563, 0.9448], ["O", 0.8959, 0.92, 0.941], ["Ga", 0.5904, 0.7205, 0.0562], ["Ga", 0.3016, 0.4066, 0.9691], ["O", 0.1016, 0.3861, 0.4344], ["B", 0.6893, 0.5052, 0.1596], ["B", 0.8994, 0.3135, 0.0577], ["B", 0.8324, 0.133, 0.536], ["O", 0.2662, 0.9112, 0.8004], ["O", 0.9666, 0.1209, 0.7449], ["O", 0.607, 0.83, 0.172], ["O", 0.137, 0.9741, 0.6554], ["Ga", 0.5635, 0.7874, 0.4913], ["O", 0.2218, 0.9676, 0.2616], ["O", 0.2546, 0.7509, 0.6155], ["B", 0.8807, 0.5312, 0.2652], ["B", 0.643, 0.3241, 0.7598], ["O", 0.8817, 0.364, 0.5366], ["B", 0.0719, 0.4754, 0.3666], ["Ga", 0.1563, 0.6791, 0.2467], ["O", 0.0973, 0.268, 0.783], ["O", 0.6565, 0.6107, 0.1458], ["O", 0.4308, 0.5659, 0.8263], ["Ga", 0.7322, 0.2893, 0.1919], ["O", 0.5076, 0.31, 0.4526], ["O", 0.9461, 0.4843, 0.3488], ["O", 0.1813, 0.795, 0.9361], ["O", 0.1236, 0.2177, 0.1972], ["O", 0.2198, 0.3292, 0.0691], ["O", 0.8082, 0.7697, 0.8415], ["O", 0.0385, 0.7419, 0.5712], ["O", 0.4548, 0.3856, 0.2119], ["B", 0.197, 0.3321, 0.7622], ["B", 0.8156, 0.4539, 0.5216], ["B", 0.0502, 0.5639, 0.8331], ["O", 0.5953, 0.8197, 0.3562], ["B", 0.7145, 0.8841, 0.1629], ["O", 0.5053, 0.5078, 0.4837], ["O", 0.8349, 0.2336, 0.113], ["O", 0.6623, 0.0199, 0.7903], ["O", 0.2736, 0.3677, 0.8363], ["O", 0.3441, 0.7364, 0.8462], ["O", 0.7344, 0.5849, 0.8786], ["O", 0.8893, 0.9261, 0.7554], ["B", 0.0555, 0.2155, 0.2854], ["B", 0.3846, 0.7149, 0.1509], ["O", 0.1175, 0.1538, 0.3688], ["O", 0.5847, 0.1217, 0.6424], ["B", 0.3531, 0.6253, 0.8771], ["Ga", 0.1439, 0.6267, 0.6315], ["B", 0.9443, 0.6569, 0.1187], ["B", 0.5437, 0.7983, 0.264], ["Ga", 0.967, 0.3022, 0.4419], ["Ga", 0.6675, 0.9779, 0.6542], ["O", 0.7397, 0.1855, 0.4906], ["O", 0.94, 0.5326, 0.8046]]}, "run_times": ["r²SCAN and HSE06 on the channel in our DFT code, 2 runs (3 to 12 atoms): 8 to 30 s each on 16 vCPUs (AMD EPYC, Intel Xeon).", "melt, quench and vibrations of the glass with PET-MAD, 6 runs (125 atoms): 2,180 to 3,093 s each on 4 vCPUs (AMD EPYC).", "r²SCAN relaxation of the glass in our DFT code, 6 runs (125 atoms): 155 to 1,099 s each on 16 vCPUs (AMD EPYC, Intel Xeon).", "levels of the glass in our DFT code, once with HSE06 and twice with dielectric-dependent PBE0, 6 runs (125 atoms): 284 to 524 s each on 16 vCPUs (AMD EPYC).", "melt and quench of the film with PET-MAD, 16 runs (152 atoms): 1,976 to 7,142 s each on 4 vCPUs (AMD EPYC).", "relaxation of the sheet on the film with PET-MAD and D3, 16 runs (188 atoms): 478 to 788 s each on 4 vCPUs (AMD EPYC, Intel Xeon).", "r²SCAN+rVV10 relaxation of the stack in our DFT code, 16 runs (188 atoms): 61 to 130 s each on 16 vCPUs (AMD EPYC)."]}